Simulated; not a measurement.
{"formula": "GdNiGe", "space_group": "Pnma", "property": "altermagnetism and spin splitting", "method": {"name": "r²SCAN", "program": "dft", "known_error": "Its classing of a given order agreed with a second analysis for all 137 antiferromagnets in our tests, so it is as sure as the calculated order and structure."}, "notes": ["The remaining notes are on the crystal's structure and ground state.", "r²SCAN can choose the wrong magnetic order in a metal."], "caution": "The crystal's structure or ground state is in some doubt; see the notes after the results.", "structure": {"cell": {"a": 7.025, "b": 4.244, "c": 7.247}, "sites": [["Gd", "4c", 0.0097, 0.25, 0.206], ["Ni", "4c", 0.3088, 0.25, 0.9178], ["Ge", "4c", 0.1954, 0.25, 0.5886]], "relaxed_in": "r²SCAN", "starting_structure": "a calculated one from the Open Quantum Materials Database"}, "values": {"is_altermagnet": false, "largest_spin_moment_within_a_sphere_μB": 7.07, "best_other_order_less_best_altermagnet_meV_per_magnetic_atom": -6.0}, "ground_state": {"method": "r²SCAN", "program": "dft", "energy_above_hull_meV_per_atom": 0, "magnetic_order": "antiferromagnetic"}, "notes_on_the_results": {"notes": ["In the calculated order, spins are parallel out to 3.57 Å, and opposed in half of the Gd–Gd pairs at 3.67 Å and in all at 4.24 Å. The real crystal's pattern can be another.", "It isn't an altermagnet, since a translation takes one spin's atoms to the other's, which makes the two spins' bands the same at every k-point. Of the orders that were searched, the best altermagnet lies 6 meV per Gd higher. That compares the best order of each sort on the structure and k-points of the search's rougher runs, and so leaves out what each gains by relaxing.", "The remaining notes are on the crystal's structure and ground state.", "Learned potentials relaxed some other structures of this formula and put them higher, and DFT didn't calculate them, so one may still be lower."]}}